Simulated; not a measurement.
{"formula": "InP", "space_group": "F-43m", "property": "the optical frequencies, with the atoms that move in each", "method": {"name": "lattice dynamics at Γ, starting from the crystal as relaxed in r²SCAN+D3", "program": "our DFT code", "run_in": "r²SCAN+D3", "as_run": ["Our DFT code calculated the vibrations at Γ by perturbation theory in r²SCAN+D3, for the relaxed crystal."], "in_general": "The harmonic frequencies at the zone centre of the primitive cell are calculated in the ground state's own method and magnetic order, for a metal or an insulator. They leave out the longitudinal shift, anharmonicity and the rest of the zone, so they can't show that a crystal is stable. Against 15 or more crystals' measurements, r²SCAN's and HSE06's highest frequency was typically 2 or 3% off, more if soft. Our DFT code gives the force constants, or VASP the forces on displaced atoms, from which our own scripts take them. The scripts impose the crystal's symmetry and the acoustic sum rule, and find the modes."}, "notes": ["Our DFT code calculated the vibrations at Γ by perturbation theory in r²SCAN+D3, for the relaxed crystal."], "structure": {"cell": {"a": 5.881}, "sites": [["In", "4a", 0, 0, 0], ["P", "4c", 0.25, 0.25, 0.25]], "relaxed_in": "r²SCAN+D3", "starting_structure": "a measured one from the Crystallography Open Database"}, "values": {"lowest_optical_vibration_at_Γ_in_cm⁻¹": 301, "highest_vibration_at_Γ_without_the_longitudinal_shift_in_cm⁻¹": 301}, "notes_on_the_results": {"notes": ["Optical vibrations at Γ in cm⁻¹: 301 (×3). Its kinetic energy is 79% P and 21% In. In a polar crystal these are the transverse frequencies.", "Each element's frequency in cm⁻¹, if one of its atoms moved in every primitive cell, all in step, with the other atoms held, as a root mean square over sites and directions: In 139 and P 267. The root mean square of all the frequencies at Γ, with the three acoustic ones as zero, is 213 cm⁻¹."]}, "run_times": {"this_calculation": ["Our DFT code, r²SCAN+D3 DFPT Γ-point phonons with their ground state (2 atoms, 432 k-points): 9 s on 4 vCPUs (Intel Xeon)."]}}